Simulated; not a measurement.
{"formula": "La2SnF8", "space_group": "C2/m", "property": "vacancy", "of": {"defect": "Sn vacancy", "charge": 0}, "method": {"name": "r²SCAN supercell, relaxed in a fixed cell", "program": "dft", "known_error": "In 25 pure metals the vacancy's energy was 0.3 eV from the measured one on average and up to 1.1 eV off, and five vacancies other than O's in compounds with a gap were 0.2 to 1.1 eV too low; no alloy or metallic compound was checked, and of magnetic compounds only two oxides, whose O vacancies were 0.3 and 0.9 eV too high."}, "notes": ["Only the neutral defect was calculated, though in a crystal with a gap a charged one may cost less.", "The values leave out spin–orbit coupling.", "The remaining notes are on the crystal's structure and ground state.", "The gap of a halide in r²SCAN is typically 25 to 35% too narrow, by our tests."], "structure": {"cell": {"a": 14.515, "b": 4.006, "c": 5.841, "beta": 112.19}, "sites": [["La", "4i", 0.3286, 0, 0.3261], ["Sn", "2a", 0, 0, 0], ["F", "4i", 0.0973, 0, 0.4479], ["F", "4i", 0.1754, 0, 0.9542], ["F", "4i", 0.2896, 0, 0.6859], ["F", "4i", 0.4731, 0, 0.2219]], "relaxed_in": "r²SCAN", "starting_structure": "a calculated one from the Alexandria database"}, "values": {"formation_energy_with_its_atom_put_in_its_element_eV": null, "element_as": null, "change_of_net_moment_muB": null}, "ground_state": {"method": "r²SCAN", "program": "dft", "energy_above_hull_meV_per_atom": 64, "magnetic_order": "none"}, "notes_on_the_results": {"notes": ["Its energy isn't settled. Of the 58 atoms over 5.0 Å away, it moves 14 by more than the 0.5 Å that is allowed. The largest such move is F's 1.05 Å, so the supercell may be too small for it, or the crystal unstable. The crystal itself has a lower form, into which the defect lets it relax. With the atom put back, the supercell of 99 atoms relaxes to 4 meV per atom under the crystal, or 0.39 eV in all. There F has moved furthest, by 1.00 Å, and to within 0.1 Å the space group is C2. In a supercell of 99 atoms that repeats every 12.0 Å, the calculation gave 1.22 eV for the vacancy, against grey Sn (space group Fd-3m). The vacancy is set against the supercell relaxed without it, which lies 0.39 eV under the undistorted crystal. A lone vacancy's energy in this crystal may be very different, so nothing here counts as a value. A learned potential (PET-OMat) gave DFT its first guess. Four further starting structures for DFT had a new bond between two of the vacancy's anions. One of those gave the lowest form, though those anions moved apart again. Its lead over the other forms may include the crystal's own gain."]}, "run_times": {"this_property": ["The learned potential PET-OMat, relaxations of a supercell with a vacancy (98 atoms, 1 defect position): 73 s on 16 vCPUs (AMD EPYC).", "r²SCAN relaxation in a fixed cell, 8 runs (4 k-points): from 42 s (98 atoms, 15 steps) to 2.7 min (98 atoms, 24 steps) on 16 vCPUs (AMD EPYC), summing to 11 min.", "r²SCAN single point, 17 runs: from 25 s (98 atoms, 4 k-points, spin-polarised) to 63 s (98 atoms, 16 k-points) on 16 vCPUs (AMD EPYC), summing to 10 min.", "r²SCAN single point, 2 runs (11 atoms): 5 s (36 k-points) and 8 s (144 k-points) on 4 vCPUs (AMD EPYC).", "Together these used 6.0 vCPU-hours.", "Its runs, timed or not, include those on the perfect crystal, but not any shared ones behind its element's energy."]}}